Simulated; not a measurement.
{"formula": "CsK3In2Cl6", "space_group": "C2/m", "property": "effective masses", "method": {"name": "r²SCAN+rVV10 without spin–orbit coupling or phonons, as the bare bands' conductivity masses, averaged over each edge's carriers at 300 K", "program": "The DFT code and BoltzTraP2 26.3.1", "known_error": "We have no test on bands as narrow as its holes', whose masses depend strongly on the functional, and whose real carriers often hop as small polarons, while in our tests the electrons' masses of 12 semiconductors were 8% off HSE06's."}, "notes": ["A carrier's mass is the harmonic mean over directions.", "The distance to the next band is the least at one k-point, among the states within 0.1 eV of the edge.", "Coordinates of k are in the reciprocal axes of the conventional cell.", "The remaining notes are on the crystal's structure and ground state.", "The gap of a halide in r²SCAN+rVV10 is typically 25 to 35% too narrow, by our tests."], "values": {"electron_mass_mₑ": 1.0, "electron_masses_by_direction_mₑ": {"along b": 0.63, "at 29° from the normal to the ab plane": 1.2, "at 7° from [10−1]": 1.7}, "electron_density_of_states_mass_mₑ": 1.2, "effective_density_of_conduction_states_at_300_K_per_cm3": 3.2e+19, "conduction_bottom_at": "zone-boundary point k = (1, 0, −0.5)", "distance_to_the_next_conduction_band_eV": 0.02, "hole_mass_mₑ": 11, "hole_masses_by_direction_mₑ": {"at 18° from c": 9.4, "along b": 10, "at 18° from the normal to the bc plane": 15}, "hole_density_of_states_mass_mₑ": 12, "effective_density_of_valence_states_at_300_K_per_cm3": 9.8e+20, "valence_top_at": "near k = (1.04, 0.3, −0.46)", "distance_to_the_next_valence_band_eV": 0.01}, "structure": {"cell": {"a": 20.01, "b": 4.461, "c": 9.13, "beta": 105.53}, "sites": [["Cs", "2a", 0, 0, 0], ["K", "2c", 0, 0, 0.5], ["K", "4i", 0.3324, 0, 0.1716], ["In", "4i", 0.3296, 0, 0.6727], ["Cl", "4i", 0.1748, 0, 0.5871], ["Cl", "4i", 0.1754, 0, 0.0784], ["Cl", "4i", 0.4909, 0, 0.2699]], "relaxed_in": "r²SCAN+rVV10", "starting_structure": "a calculated one from the Alexandria database"}, "ground_state": {"method": "r²SCAN+rVV10", "program": "dft", "energy_above_hull_meV_per_atom": 78, "magnetic_order": "none"}, "run_times": {"this_property": ["r²SCAN+rVV10 single point with band energies, 5 runs (12 atoms, 24 k-points): from 7 s (bands at 40 k-points) to 38 s (bands at 320 k-points) on 16 vCPUs, summing to 91 s.", "r²SCAN+rVV10 single point with band energies (12 atoms, 24 k-points, bands at 1 k-point): 7 s on 4 vCPUs (Intel Xeon).", "BoltzTraP2, band interpolation and Boltzmann transport (12 atoms, 4 bands, 448 irreducible k-points): 4 s on 4 vCPUs (Intel Xeon).", "Together these used 25 vCPU-minutes."]}}